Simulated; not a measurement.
{"formula": "ErMo2SbO9", "space_group": "C2/c", "property": "Bader charges", "method": {"name": "r²SCAN, with Bader's analysis of the density", "program": "our DFT code", "known_error": "In our tests on ten compounds of lanthanides with 4f in the core, our DFT code's charge on the lanthanide was 0.03 to 0.08 e higher than VASP's, and no other element's differed by more."}, "notes": ["Sites are numbered by element in the order of the structure's list, and are given only where an element's atoms differ by 0.05 e or more.", "A Bader charge is not an oxidation state: in a salt it's usually smaller, and in an alloy it also counts how the atoms share the space.", "Our own script averages the atoms' charges, and gives any maximum of the density on a bond between two like atoms of a non-metal or metalloid to those atoms.", "The values leave out spin–orbit coupling.", "The remaining notes are on the crystal's structure and ground state.", "Er is calculated as trivalent, with its 4f electrons held in the core, so their moment and levels are left out. Its PAW file is pslibrary's, regenerated with an added f projector that was set by agreement with VASP.", "The gap in r²SCAN is usually too narrow, but the 4f levels that are left out, above all Pr's and Tb's, can really lie inside a wide gap, and make the real one narrower still.", "The ground state's values with spin–orbit coupling are our DFT code's without it, plus the changes that VASP finds in r²SCAN, since our DFT code can't add it with our PAW files that hold 4f electrons in the core."], "structure": {"cell": {"a": 12.85, "b": 14.012, "c": 10.65, "beta": 123.96}, "sites": [["Er", "4e", 0, 0.1262, 0.25], ["Er", "4e", 0, 0.6705, 0.25], ["Mo", "8f", 0.1529, 0.1069, 0.0263], ["Mo", "8f", 0.246, 0.1883, 0.695], ["Sb", "8f", 0.1353, 0.4812, 0.5337], ["O", "8f", 0.0183, 0.4411, 0.6017], ["O", "8f", 0.0812, 0.0137, 0.8983], ["O", "8f", 0.0824, 0.215, 0.9321], ["O", "8f", 0.116, 0.2629, 0.2705], ["O", "8f", 0.1321, 0.0886, 0.1751], ["O", "8f", 0.1399, 0.1658, 0.5021], ["O", "8f", 0.1781, 0.2701, 0.7541], ["O", "8f", 0.1867, 0.4085, 0.922], ["O", "8f", 0.2153, 0.4239, 0.2027]], "relaxed_in": "r²SCAN", "starting_structure": "a calculated one from the Materials Project"}, "values": {"mean_charges_e": {"Er": 2.34, "Mo": 2.75, "Sb": 2.02, "O": -1.1}, "charges_of_unlike_sites_e": {"O1": -1.3, "O2": -1.0, "O3": -1.07, "O4": -1.0, "O5": -1.07, "O6": -1.04, "O7": -1.06, "O8": -1.16, "O9": -1.16}, "mean_basin_volumes_Å3": {"Er": 12.3, "Mo": 10.9, "Sb": 22.2, "O": 15.8}}, "ground_state": {"method": "r²SCAN", "program": "our DFT code", "energy_above_hull_meV_per_atom": 0, "magnetic_order_without_4f_moments": "none"}, "run_times": {"this_property": ["Our DFT code, r²SCAN single point with Bader charges (52 atoms, 60 k-points): 76 s on 16 vCPUs (Intel Xeon)."]}}